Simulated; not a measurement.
{"formula": "Mn2Ti3V(PO4)6", "space_group": "P1", "property": "Bader charges", "method": {"name": "r²SCAN+U (U = 1.7 eV on Mn, 1.4 eV on Ti and 1 eV on V), with Bader's analysis of the density", "program": "our DFT code", "known_error": "In our tests on over 100 crystals, our DFT code's and VASP's mean charges of an element differed by 0.01 e in the median, and by about 0.3 e at most, in perchlorates, where our DFT code's match a calculation with all the electrons."}, "notes": ["Sites are numbered by element in the order of the structure's list, and are given only where an element's atoms differ by 0.05 e or more.", "A Bader charge is not an oxidation state: in a salt it's usually smaller, and in an alloy it also counts how the atoms share the space.", "Our own script averages the atoms' charges, and gives any maximum of the density on a bond between two like atoms of a non-metal or metalloid to those atoms.", "The remaining notes are on the crystal's structure and ground state.", "In our tests on oxides, the gap in r²SCAN with a U missed measured ones by 0.5 eV on average, and was about as often too wide as too narrow.", "r²SCAN+U can choose the wrong magnetic order, or give one to a crystal that really has none.", "With a U, an order of the d orbitals can distort a crystal far more than it really does."], "caution": "The crystal's structure or ground state is in some doubt; see the notes after the results.", "values": {"mean_charges_e": {"Mn": 1.63, "Ti": 2.38, "V": 2.09, "P": 3.91, "O": -1.5}, "charges_of_unlike_sites_e": {"Ti1": 2.48, "Ti2": 2.19, "Ti3": 2.48, "O1": -1.44, "O2": -1.51, "O3": -1.51, "O4": -1.52, "O5": -1.44, "O6": -1.54, "O7": -1.51, "O8": -1.52, "O9": -1.44, "O10": -1.52, "O11": -1.53, "O12": -1.52, "O13": -1.52, "O14": -1.52, "O15": -1.53, "O16": -1.43, "O17": -1.5, "O18": -1.51, "O19": -1.53, "O20": -1.44, "O21": -1.5, "O22": -1.51, "O23": -1.51, "O24": -1.44}, "mean_basin_volumes_Å3": {"Mn": 11.6, "Ti": 7.2, "V": 7.9, "P": 2.8, "O": 15.5}}, "structure": {"cell": {"a": 8.551, "b": 8.566, "c": 8.581, "alpha": 60.19, "beta": 60.33, "gamma": 60.32}, "sites": [["Mn", "1a", 0, 0, 0], ["Mn", "1a", 0.4985, 0.4999, 0.4966], ["Ti", "1a", 0.146, 0.1474, 0.1464], ["Ti", "1a", 0.3563, 0.3589, 0.3569], ["Ti", "1a", 0.8524, 0.8545, 0.8531], ["V", "1a", 0.6413, 0.6407, 0.6397], ["P", "1a", 0.0372, 0.4563, 0.7523], ["P", "1a", 0.2497, 0.9575, 0.5458], ["P", "1a", 0.4538, 0.7541, 0.0374], ["P", "1a", 0.5458, 0.2512, 0.9563], ["P", "1a", 0.7517, 0.0384, 0.4548], ["P", "1a", 0.9554, 0.5468, 0.2488], ["O", "1a", 0.0088, 0.385, 0.1807], ["O", "1a", 0.0605, 0.2625, 0.9158], ["O", "1a", 0.0858, 0.9337, 0.7388], ["O", "1a", 0.1113, 0.5152, 0.3075], ["O", "1a", 0.1827, 0.0101, 0.3834], ["O", "1a", 0.2296, 0.4497, 0.5911], ["O", "1a", 0.2595, 0.9175, 0.0638], ["O", "1a", 0.3079, 0.1136, 0.5143], ["O", "1a", 0.3834, 0.1846, 0.007], ["O", "1a", 0.4112, 0.7651, 0.5514], ["O", "1a", 0.4471, 0.5924, 0.2301], ["O", "1a", 0.4861, 0.6998, 0.8797], ["O", "1a", 0.5139, 0.3088, 0.1123], ["O", "1a", 0.5524, 0.4128, 0.7634], ["O", "1a", 0.5902, 0.2308, 0.4481], ["O", "1a", 0.6145, 0.8221, 0.989], ["O", "1a", 0.6962, 0.8802, 0.4867], ["O", "1a", 0.7395, 0.0877, 0.932], ["O", "1a", 0.7629, 0.5518, 0.4086], ["O", "1a", 0.8198, 0.9887, 0.6153], ["O", "1a", 0.8802, 0.4901, 0.6934], ["O", "1a", 0.9152, 0.0634, 0.2615], ["O", "1a", 0.9329, 0.7406, 0.0847], ["O", "1a", 0.9872, 0.6167, 0.8202]], "relaxed_in": "r²SCAN+U (U = 1.7 eV on Mn, 1.4 eV on Ti and 1 eV on V)", "starting_structure": "a calculated one from the Materials Project"}, "ground_state": {"method": "r²SCAN+U", "program": "our DFT code", "energy_above_hull_meV_per_atom": 0, "magnetic_order": "antiferromagnetic", "kind_of_order_is_decided_in_this_method": false}, "notes_on_the_results": {"notes": ["The remaining notes are on the crystal's structure and ground state.", "The crystal's structure is within 0.1 Å of space group R3.", "The crystal's relaxation began in space group R3 with 36 atoms in the primitive cell, and didn't keep that symmetry.", "The magnetic order is undecided, since the lowest states are too close to rank with confidence."]}, "run_times": {"this_property": ["Our DFT code, r²SCAN+U single point with Bader charges (72 atoms, 45 k-points, spin-polarised): 13 min on 16 vCPUs (AMD EPYC)."]}}